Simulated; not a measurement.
{"series": "Ge adatoms on metals' fcc (110) faces", "what_changes": "the substrate's metal", "about": "These values are gathered from the members' own records, and the series may have further members that aren't given here. A pair of members is compared in the methods that have both. The methods disagree on it if two put it in opposite orders, each by more than any stated margin, and it's otherwise too close to tell if one is within that margin. Signs are counted likewise. A percentage is null where the mean size is within the margin. Agreement between methods doesn't show that they're right.", "quantities": [{"quantity": "barrier for hopping, in the easiest direction, in eV", "methods_and_checks": ["Plane-wave PAW in the DFT code. Sites and paths were searched on a learned potential that was corrected to each member's first method, and were converged in every semilocal one, while any hybrid's values are single points. A barrier for hopping is the highest saddle on the lowest route that was found from the adatom's lowest site to a copy of it, less that site's energy. On flat faces, mostly of metals, r²SCAN+rVV10's barriers have a median error of 26% against 87 measurements, which misses our mark of 20%."], "members": [{"member": "Al(110)", "note": "Its own record lists a doubt.", "r²SCAN+rVV10": 0.745, "PBEsol": 0.691, "RPBE": 0.658}, {"member": "Cu(110)", "r²SCAN+rVV10": 0.312, "PBEsol": 0.305, "RPBE": 0.27}, {"member": "Rh(110)", "note": "Its own record lists a doubt.", "PBEsol": 0.361, "r²SCAN+rVV10": 0.3, "RPBE": 0.294}, {"member": "Ag(110)", "r²SCAN+rVV10": 0.284, "PBEsol": 0.298, "RPBE": 0.232}, {"member": "Ir(110)", "note": "Its own record lists a doubt.", "PBEsol": 0.367, "r²SCAN+rVV10": 0.357, "RPBE": 0.294}], "agreement": {"margin": 0.02, "all methods": {"on_each_member's_sign": {"agree": 5, "disagree": 0}, "on_each_pair's_order": {"agree": 6, "disagree": 0, "too_close_to_tell": 4}}, "PBEsol against r²SCAN+rVV10": {"on_each_member's_sign": {"agree": 5, "disagree": 0}, "on_each_pair's_order": {"agree": 6, "disagree": 0, "too_close_to_tell": 4}, "mean_difference": 0.0048, "mean_absolute_difference_as_percent_of_the_mean_size": 7.3, "mean_absolute_difference_in_changes_between_members_as_percent_of_their_mean_size": 25.6}, "RPBE against r²SCAN+rVV10": {"on_each_member's_sign": {"agree": 5, "disagree": 0}, "on_each_pair's_order": {"agree": 7, "disagree": 0, "too_close_to_tell": 3}, "mean_difference": -0.05, "mean_absolute_difference_as_percent_of_the_mean_size": 12.5, "mean_absolute_difference_in_changes_between_members_as_percent_of_their_mean_size": 18.7}}}, {"quantity": "barrier for hopping, in any other direction, in eV", "methods_and_checks": ["Plane-wave PAW in the DFT code. Sites and paths were searched on a learned potential that was corrected to each member's first method, and were converged in every semilocal one, while any hybrid's values are single points. A barrier for hopping is the highest saddle on the lowest route that was found from the adatom's lowest site to a copy of it, less that site's energy. On flat faces, mostly of metals, r²SCAN+rVV10's barriers have a median error of 26% against 87 measurements, which misses our mark of 20%."], "members": [{"member": "Al(110)", "note": "Its own record lists a doubt.", "r²SCAN+rVV10": 0.914, "PBEsol": 0.899, "RPBE": 0.72}, {"member": "Cu(110)", "r²SCAN+rVV10": 1.418, "PBEsol": 1.404, "RPBE": 1.185}, {"member": "Rh(110)", "note": "Its own record lists a doubt.", "PBEsol": 1.267, "r²SCAN+rVV10": 1.192, "RPBE": 1.016}, {"member": "Ag(110)", "r²SCAN+rVV10": 1.211, "PBEsol": 1.234, "RPBE": 0.988}, {"member": "Ir(110)", "note": "Its own record lists a doubt.", "PBEsol": 1.068, "r²SCAN+rVV10": 0.975, "RPBE": 0.811}], "agreement": {"margin": 0.02, "all methods": {"on_each_member's_sign": {"agree": 5, "disagree": 0}, "on_each_pair's_order": {"agree": 9, "disagree": 0, "too_close_to_tell": 1}}, "PBEsol against r²SCAN+rVV10": {"on_each_member's_sign": {"agree": 5, "disagree": 0}, "on_each_pair's_order": {"agree": 9, "disagree": 0, "too_close_to_tell": 1}, "mean_difference": 0.0324, "mean_absolute_difference_as_percent_of_the_mean_size": 3.9, "mean_absolute_difference_in_changes_between_members_as_percent_of_their_mean_size": 24.5}, "RPBE against r²SCAN+rVV10": {"on_each_member's_sign": {"agree": 5, "disagree": 0}, "on_each_pair's_order": {"agree": 9, "disagree": 0, "too_close_to_tell": 1}, "mean_difference": -0.198, "mean_absolute_difference_as_percent_of_the_mean_size": 17.3, "mean_absolute_difference_in_changes_between_members_as_percent_of_their_mean_size": 14.9}}}, {"quantity": "barrier for exchange with a surface atom, in eV", "methods_and_checks": ["Plane-wave PAW in the DFT code. Sites and paths were searched on a learned potential that was corrected to each member's first method, and were converged in every semilocal one, while any hybrid's values are single points. In an exchange the adatom takes a surface atom's place, and that atom becomes the adatom. On flat faces, mostly of metals, r²SCAN+rVV10's barriers have a median error of 26% against 87 measurements, which misses our mark of 20%."], "members": [{"member": "Al(110)", "note": "Its own record lists a doubt.", "r²SCAN+rVV10": 0.938, "PBEsol": 0.829, "RPBE": 0.795}, {"member": "Cu(110)", "r²SCAN+rVV10": 0.401, "PBEsol": 0.382, "RPBE": 0.327}, {"member": "Rh(110)", "note": "Its own record lists a doubt.", "PBEsol": 0.916, "r²SCAN+rVV10": 0.742, "RPBE": 0.745}, {"member": "Ag(110)", "r²SCAN+rVV10": 0.317, "PBEsol": 0.345, "RPBE": 0.25}, {"member": "Ir(110)", "note": "Its own record lists a doubt.", "PBEsol": 1.418, "r²SCAN+rVV10": 1.344, "RPBE": 1.207}], "agreement": {"margin": 0.02, "all methods": {"on_each_member's_sign": {"agree": 5, "disagree": 0}, "on_each_pair's_order": {"agree": 9, "disagree": 1}}, "PBEsol against r²SCAN+rVV10": {"on_each_member's_sign": {"agree": 5, "disagree": 0}, "on_each_pair's_order": {"agree": 9, "disagree": 1}, "mean_difference": 0.0296, "mean_absolute_difference_as_percent_of_the_mean_size": 10.8, "mean_absolute_difference_in_changes_between_members_as_percent_of_their_mean_size": 25.4}, "RPBE against r²SCAN+rVV10": {"on_each_member's_sign": {"agree": 5, "disagree": 0}, "on_each_pair's_order": {"agree": 10, "disagree": 0}, "mean_difference": -0.0836, "mean_absolute_difference_as_percent_of_the_mean_size": 11.3, "mean_absolute_difference_in_changes_between_members_as_percent_of_their_mean_size": 14.0}}}, {"quantity": "adsorption energy, in eV", "methods_and_checks": ["Plane-wave PAW in the DFT code. Sites and paths were searched on a learned potential that was corrected to each member's first method, and were converged in every semilocal one, while any hybrid's values are single points. An adsorption energy is from the clean slab and the free atom, and is negative where the atom binds. Against 26 measured adsorption energies of metal atoms, nearly all on metals, r²SCAN+rVV10's median error is 26% (0.53 eV; always guessing the measured median gives 15%), and it binds too strongly in 21. That misses our mark of 10%."], "members": [{"member": "Al(110)", "note": "Its own record lists a doubt.", "r²SCAN+rVV10": -4.614, "PBEsol": -4.799, "RPBE": -3.984}, {"member": "Cu(110)", "r²SCAN+rVV10": -4.783, "PBEsol": -4.925, "RPBE": -3.877}, {"member": "Rh(110)", "note": "Its own record lists a doubt.", "PBEsol": -6.267, "r²SCAN+rVV10": -5.991, "RPBE": -5.14}, {"member": "Ag(110)", "r²SCAN+rVV10": -3.945, "PBEsol": -4.212, "RPBE": -3.114}, {"member": "Ir(110)", "note": "Its own record lists a doubt.", "PBEsol": -6.369, "r²SCAN+rVV10": -6.209, "RPBE": -5.247}], "agreement": {"margin": 0.02, "all methods": {"on_each_member's_sign": {"agree": 5, "disagree": 0}, "on_each_pair's_order": {"agree": 9, "disagree": 1}}, "PBEsol against r²SCAN+rVV10": {"on_each_member's_sign": {"agree": 5, "disagree": 0}, "on_each_pair's_order": {"agree": 10, "disagree": 0}, "mean_difference": -0.206, "mean_absolute_difference_as_percent_of_the_mean_size": 4.0, "mean_absolute_difference_in_changes_between_members_as_percent_of_their_mean_size": 6.4}, "RPBE against r²SCAN+rVV10": {"on_each_member's_sign": {"agree": 5, "disagree": 0}, "on_each_pair's_order": {"agree": 9, "disagree": 1}, "mean_difference": 0.836, "mean_absolute_difference_as_percent_of_the_mean_size": 16.4, "mean_absolute_difference_in_changes_between_members_as_percent_of_their_mean_size": 12.5}}}]}